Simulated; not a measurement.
{"formula": "La5YGa6", "space_group": "Cmmm", "property": "Bader charges", "method": {"name": "r²SCAN, with Bader's analysis of the density", "program": "our DFT code", "known_error": "In our tests on over 100 crystals, our DFT code's and VASP's mean charges of an element differed by 0.01 e in the median, and by about 0.3 e at most, in perchlorates, where our DFT code's match a calculation with all the electrons."}, "notes": ["Sites are numbered by element in the order of the structure's list, and are given only where an element's atoms differ by 0.05 e or more.", "A Bader charge is not an oxidation state: in a salt it's usually smaller, and in an alloy it also counts how the atoms share the space.", "Our own script averages the atoms' charges, and gives any maximum of the density on a bond between two like atoms of a non-metal or metalloid to those atoms.", "Electrons between the atoms, as in an electride, count as an atom's unless the density has a maximum there."], "values": {"mean_charges_e": {"La": 1.19, "Y": 1.5, "Ga": -1.24}, "charges_of_unlike_sites_e": {"Ga1": -1.2, "Ga2": -1.26}, "mean_basin_volumes_Å3": {"La": 24.6, "Y": 18.0, "Ga": 28.7}}, "structure": {"cell": {"a": 5.279, "b": 15.885, "c": 7.469}, "sites": [["La", "2a", 0, 0, 0], ["La", "4i", 0, 0.3274, 0], ["La", "4j", 0, 0.3338, 0.5], ["Y", "2d", 0, 0, 0.5], ["Ga", "4l", 0, 0.5, 0.2566], ["Ga", "8n", 0, 0.1606, 0.2582]], "relaxed_in": "r²SCAN", "starting_structure": "a calculated one from the Alexandria database"}, "ground_state": {"method": "r²SCAN", "program": "our DFT code", "energy_above_hull_meV_per_atom": 78, "magnetic_order": "none"}, "run_times": {"this_property": ["Our DFT code, r²SCAN single point with Bader charges (12 atoms, 320 k-points): 14 s on 16 vCPUs (AMD EPYC)."]}}